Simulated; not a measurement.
{"material": "amorphous Al₀.₆P₀.₄O₁.₉ on GaN", "family": "amorphous insulators on GaN and silicon carbide", "design": {"channel": "GaN", "host": "Al", "guest": "P", "share": 0.4, "nitrogen": 0}, "what": "one periodic stack of amorphous Al₀.₆P₀.₄O₁.₉ and GaN(0001), with two interfaces", "formula": "Al25Ga120H18N120O89P17", "method": "Quenched from the melt with the learned potential PET-MAD, and partly relaxed in r²SCAN with the channel's inner planes held. The barriers use this stack's line-up, HSE06 edges for the channel, and dielectric-dependent PBE0 edges for the vibrating glass. The channel is two mirrored halves, whose backs are capped with hydrogen and face each other across a gap.", "check_against_measurements": {"summary": "Barriers for holes were compared with 18 photoemission values from three groups, mostly of simple oxides on GaN. A change of insulator within one group's values was 0.63 eV off, against 1.03 eV for predicting no change, but among the metal oxides alone it was hardly better than predicting no change. Barriers for electrons failed the same check (1.6 eV off, no better than no change), and oxynitrides, the interface's own dipole and the other properties are unchecked.", "properties": {"barrier for holes": {"bar": "missed, with an error in a change of 0.63 eV, where 0.5 was allowed and predicting no change gives 1.03", "least_change_taken_as_resolved": "0.65 eV"}}, "failed": {"barrier for electrons": "an error in a change of 1.63 eV, against a bar of 0.50 and 1.60 for predicting no change"}}, "known_limit": "Against 12 measured cases on GaN and SiC, ten of this method's conduction edges were within about 0.8 eV, as often high as low. MgO's was about 3 eV too low, and that of an oxide of Al and Ti 1.5 eV too high. So a change in the barrier for electrons between insulators was no better than predicting none.", "caveats": ["By our own rule, a cell is partly crystallised if its cations' strongest Bragg peak is over half a perfect crystal's. Glassy ones have 0.15 to 0.4 of it, and some lie between.", "The hybrid's gaps of these glasses can miss those of real films by about 2 eV either way. Silica's is 9.9 eV against a measured 8.9 (Afanas'ev and Stesmans, 2000), and MgO's barriers on GaN are 2.3 eV for holes and 0.1 for electrons, against a measured 1.2 and 2.8 (Supardan and colleagues, 2019)."], "against_photoemission": "This very pair wasn't compared. In the check's Al₂O₃ on GaN, the insulator's conduction edge over the channel's valence edge is 0.13 eV above the median of 3 series of measurements (whose values span 0.8 eV), and the barrier for holes is within 0.1 eV of the median of 2 series of measurements (whose values span 0.8 eV). In the check's Al₀.₆₄Ti₀.₃₆O₁.₆₈ on GaN, the insulator's conduction edge over the channel's valence edge is 1.55 eV above one group's measured value, and the barrier for holes is 0.66 eV above one group's measured value. This design may miss by another amount.", "quench_ps": 13.8, "partly_crystallised": false, "strongest_bragg_peak_of_the_cations": 0.245, "barriers_ev": {"electrons": 4.096, "holes": 1.37}, "r2scan_gap_at_one_k_point_ev": 1.196, "largest_force_left_ev_angstrom": 0.119, "structure_from_learned_potential": {"lattice_angstrom": [[9.567, 5.524, 0.0], [-9.567, 5.524, 0.0], [0.0, 0.0, 47.243]], "sites_fractional": [["Ga", 0.005, 0.5014, 0.5931], ["Ga", 0.1769, 0.836, 0.5961], ["Ga", 0.0055, 0.0026, 0.5935], ["Ga", 0.1726, 0.3353, 0.5911], ["Ga", 0.3385, 0.6642, 0.5921], ["Ga", 0.3355, 0.1614, 0.5972], ["Ga", 0.5019, 0.5004, 0.5867], ["Ga", 0.6679, 0.8376, 0.5932], ["Ga", 0.5151, 0.0109, 0.596], ["Ga", 0.666, 0.3284, 0.5952], ["Ga", 0.8389, 0.6715, 0.5918], ["Ga", 0.839, 0.1741, 0.5924], ["N", 0.1733, 0.6693, 0.5805], ["N", 0.3435, 0.0004, 0.5816], ["N", 0.1704, 0.1673, 0.5807], ["N", 0.3361, 0.4987, 0.5775], ["N", 0.5026, 0.8351, 0.581], ["N", 0.4984, 0.3313, 0.5811], ["N", 0.6682, 0.6701, 0.5799], ["N", 0.8358, 0.0018, 0.5806], ["N", 0.6735, 0.1693, 0.5783], ["N", 0.8341, 0.5006, 0.5818], ["N", 0.01, 0.8371, 0.5806], ["N", 0.0078, 0.3373, 0.5788], ["Ga", 0.1674, 0.6677, 0.539], ["Ga", 0.3352, 0.9998, 0.5401], ["Ga", 0.1677, 0.1664, 0.5391], ["Ga", 0.3322, 0.4997, 0.5368], ["Ga", 0.5005, 0.8348, 0.5392], ["Ga", 0.4993, 0.3302, 0.5388], ["Ga", 0.6677, 0.6685, 0.5377], ["Ga", 0.8339, 0.001, 0.5389], ["Ga", 0.6669, 0.1662, 0.5384], ["Ga", 0.8328, 0.4987, 0.5393], ["Ga", 0.0029, 0.8348, 0.539], ["Ga", 0.0005, 0.3336, 0.5381], ["N", 0.0, 0.5, 0.5254], ["N", 0.1667, 0.8333, 0.5254], ["N", 0.0, 0.0, 0.5254], ["N", 0.1667, 0.3333, 0.5254], ["N", 0.3333, 0.6667, 0.5254], ["N", 0.3333, 0.1667, 0.5254], ["N", 0.5, 0.5, 0.5254], ["N", 0.6667, 0.8333, 0.5254], ["N", 0.5, 0.0, 0.5254], ["N", 0.6667, 0.3333, 0.5254], ["N", 0.8333, 0.6667, 0.5254], ["N", 0.8333, 0.1667, 0.5254], ["Ga", 0.0, 0.5, 0.4839], ["Ga", 0.1667, 0.8333, 0.4839], ["Ga", 0.0, 0.0, 0.4839], ["Ga", 0.1667, 0.3333, 0.4839], ["Ga", 0.3333, 0.6667, 0.4839], ["Ga", 0.3333, 0.1667, 0.4839], ["Ga", 0.5, 0.5, 0.4839], ["Ga", 0.6667, 0.8333, 0.4839], ["Ga", 0.5, 0.0, 0.4839], ["Ga", 0.6667, 0.3333, 0.4839], ["Ga", 0.8333, 0.6667, 0.4839], ["Ga", 0.8333, 0.1667, 0.4839], ["N", 0.1667, 0.6667, 0.4704], ["N", 0.3333, 1.0, 0.4704], ["N", 0.1667, 0.1667, 0.4704], ["N", 0.3333, 0.5, 0.4704], ["N", 0.5, 0.8333, 0.4704], ["N", 0.5, 0.3333, 0.4704], ["N", 0.6667, 0.6667, 0.4704], ["N", 0.8333, 1.0, 0.4704], ["N", 0.6667, 0.1667, 0.4704], ["N", 0.8333, 0.5, 0.4704], ["N", 0.0, 0.8333, 0.4704], ["N", 1.0, 0.3333, 0.4704], ["Ga", 0.1667, 0.6667, 0.429], ["Ga", 0.3333, 1.0, 0.429], ["Ga", 0.1667, 0.1667, 0.429], ["Ga", 0.3333, 0.5, 0.429], ["Ga", 0.5, 0.8333, 0.429], ["Ga", 0.5, 0.3333, 0.429], ["Ga", 0.6667, 0.6667, 0.429], ["Ga", 0.8333, 1.0, 0.429], ["Ga", 0.6667, 0.1667, 0.429], ["Ga", 0.8333, 0.5, 0.429], ["Ga", 0.0, 0.8333, 0.429], ["Ga", 1.0, 0.3333, 0.429], ["N", 0.0, 0.5, 0.4154], ["N", 0.1667, 0.8333, 0.4154], ["N", 0.0, 0.0, 0.4154], ["N", 0.1667, 0.3333, 0.4154], ["N", 0.3333, 0.6667, 0.4154], ["N", 0.3333, 0.1667, 0.4154], ["N", 0.5, 0.5, 0.4154], ["N", 0.6667, 0.8333, 0.4154], ["N", 0.5, 0.0, 0.4154], ["N", 0.6667, 0.3333, 0.4154], ["N", 0.8333, 0.6667, 0.4154], ["N", 0.8333, 0.1667, 0.4154], ["Ga", 0.0, 0.5, 0.374], ["Ga", 0.1667, 0.8333, 0.374], ["Ga", 0.0, 0.0, 0.374], ["Ga", 0.1667, 0.3333, 0.374], ["Ga", 0.3333, 0.6667, 0.374], ["Ga", 0.3333, 0.1667, 0.374], ["Ga", 0.5, 0.5, 0.374], ["Ga", 0.6667, 0.8333, 0.374], ["Ga", 0.5, 0.0, 0.374], ["Ga", 0.6667, 0.3333, 0.374], ["Ga", 0.8333, 0.6667, 0.374], ["Ga", 0.8333, 0.1667, 0.374], ["N", 0.1667, 0.6667, 0.3605], ["N", 0.3333, 1.0, 0.3605], ["N", 0.1667, 0.1667, 0.3605], ["N", 0.3333, 0.5, 0.3605], ["N", 0.5, 0.8333, 0.3605], ["N", 0.5, 0.3333, 0.3605], ["N", 0.6667, 0.6667, 0.3605], ["N", 0.8333, 1.0, 0.3605], ["N", 0.6667, 0.1667, 0.3605], ["N", 0.8333, 0.5, 0.3605], ["N", 0.0, 0.8333, 0.3605], ["N", 1.0, 0.3333, 0.3605], ["H", 0.3333, 1.0, 0.3389], ["H", 0.1667, 0.1667, 0.3389], ["H", 0.3333, 0.5, 0.3389], ["H", 0.5, 0.8333, 0.3389], ["H", 0.6667, 0.6667, 0.3389], ["H", 0.6667, 0.1667, 0.3389], ["H", 0.8333, 0.5, 0.3389], ["H", 0.0, 0.8333, 0.3389], ["H", 1.0, 0.3333, 0.3389], ["Ga", 0.9946, 0.499, 0.999], ["Ga", 0.1639, 0.8338, 0.0045], ["Ga", 0.992, 0.0019, 0.9939], ["Ga", 0.1714, 0.3306, 0.996], ["Ga", 0.3382, 0.6703, 0.9997], ["Ga", 0.3333, 0.1687, 0.0008], ["Ga", 0.4986, 0.5025, 0.002], ["Ga", 0.67, 0.8305, 0.9972], ["Ga", 0.5011, 0.9999, 0.002], ["Ga", 0.6649, 0.3371, 0.0003], ["Ga", 0.8222, 0.6805, 0.9994], ["Ga", 0.8339, 0.1675, 0.0002], ["N", 0.1643, 0.6656, 0.0117], ["N", 0.332, 0.9995, 0.0136], ["N", 0.1627, 0.1626, 0.0122], ["N", 0.3265, 0.4994, 0.0131], ["N", 0.5017, 0.8345, 0.0143], ["N", 0.4994, 0.3322, 0.0146], ["N", 0.6574, 0.6655, 0.0165], ["N", 0.8322, 0.0026, 0.0125], ["N", 0.6666, 0.1691, 0.0135], ["N", 0.8319, 0.5102, 0.012], ["N", 0.0006, 0.8395, 0.0119], ["N", 0.0042, 0.3359, 0.0119], ["Ga", 0.1667, 0.6652, 0.0548], ["Ga", 0.3341, 0.0012, 0.0556], ["Ga", 0.1647, 0.1657, 0.0536], ["Ga", 0.3317, 0.4991, 0.0544], ["Ga", 0.5015, 0.8328, 0.0549], ["Ga", 0.5004, 0.3336, 0.0554], ["Ga", 0.6654, 0.6669, 0.056], ["Ga", 0.8331, 0.9995, 0.0538], ["Ga", 0.6674, 0.1672, 0.055], ["Ga", 0.833, 0.5021, 0.0541], ["Ga", 0.9986, 0.8351, 0.0545], ["Ga", 0.0018, 0.3333, 0.0539], ["N", 0.0, 0.5, 0.0685], ["N", 0.1667, 0.8333, 0.0685], ["N", 0.0, 0.0, 0.0685], ["N", 0.1667, 0.3333, 0.0685], ["N", 0.3333, 0.6667, 0.0685], ["N", 0.3333, 0.1667, 0.0685], ["N", 0.5, 0.5, 0.0685], ["N", 0.6667, 0.8333, 0.0685], ["N", 0.5, 0.0, 0.0685], ["N", 0.6667, 0.3333, 0.0685], ["N", 0.8333, 0.6667, 0.0685], ["N", 0.8333, 0.1667, 0.0685], ["Ga", 0.0, 0.5, 0.1099], ["Ga", 0.1667, 0.8333, 0.1099], ["Ga", 0.0, 0.0, 0.1099], ["Ga", 0.1667, 0.3333, 0.1099], ["Ga", 0.3333, 0.6667, 0.1099], ["Ga", 0.3333, 0.1667, 0.1099], ["Ga", 0.5, 0.5, 0.1099], ["Ga", 0.6667, 0.8333, 0.1099], ["Ga", 0.5, 0.0, 0.1099], ["Ga", 0.6667, 0.3333, 0.1099], ["Ga", 0.8333, 0.6667, 0.1099], ["Ga", 0.8333, 0.1667, 0.1099], ["N", 0.1667, 0.6667, 0.1235], ["N", 0.3333, 1.0, 0.1235], ["N", 0.1667, 0.1667, 0.1235], ["N", 0.3333, 0.5, 0.1235], ["N", 0.5, 0.8333, 0.1235], ["N", 0.5, 0.3333, 0.1235], ["N", 0.6667, 0.6667, 0.1235], ["N", 0.8333, 1.0, 0.1235], ["N", 0.6667, 0.1667, 0.1235], ["N", 0.8333, 0.5, 0.1235], ["N", 0.0, 0.8333, 0.1235], ["N", 1.0, 0.3333, 0.1235], ["Ga", 0.1667, 0.6667, 0.1649], ["Ga", 0.3333, 1.0, 0.1649], ["Ga", 0.1667, 0.1667, 0.1649], ["Ga", 0.3333, 0.5, 0.1649], ["Ga", 0.5, 0.8333, 0.1649], ["Ga", 0.5, 0.3333, 0.1649], ["Ga", 0.6667, 0.6667, 0.1649], ["Ga", 0.8333, 1.0, 0.1649], ["Ga", 0.6667, 0.1667, 0.1649], ["Ga", 0.8333, 0.5, 0.1649], ["Ga", 0.0, 0.8333, 0.1649], ["Ga", 1.0, 0.3333, 0.1649], ["N", 0.0, 0.5, 0.1785], ["N", 0.1667, 0.8333, 0.1785], ["N", 0.0, 0.0, 0.1785], ["N", 0.1667, 0.3333, 0.1785], ["N", 0.3333, 0.6667, 0.1785], ["N", 0.3333, 0.1667, 0.1785], ["N", 0.5, 0.5, 0.1785], ["N", 0.6667, 0.8333, 0.1785], ["N", 0.5, 0.0, 0.1785], ["N", 0.6667, 0.3333, 0.1785], ["N", 0.8333, 0.6667, 0.1785], ["N", 0.8333, 0.1667, 0.1785], ["Ga", 0.0, 0.5, 0.2199], ["Ga", 0.1667, 0.8333, 0.2199], ["Ga", 0.0, 0.0, 0.2199], ["Ga", 0.1667, 0.3333, 0.2199], ["Ga", 0.3333, 0.6667, 0.2199], ["Ga", 0.3333, 0.1667, 0.2199], ["Ga", 0.5, 0.5, 0.2199], ["Ga", 0.6667, 0.8333, 0.2199], ["Ga", 0.5, 0.0, 0.2199], ["Ga", 0.6667, 0.3333, 0.2199], ["Ga", 0.8333, 0.6667, 0.2199], ["Ga", 0.8333, 0.1667, 0.2199], ["N", 0.1667, 0.6667, 0.2334], ["N", 0.3333, 1.0, 0.2334], ["N", 0.1667, 0.1667, 0.2334], ["N", 0.3333, 0.5, 0.2334], ["N", 0.5, 0.8333, 0.2334], ["N", 0.5, 0.3333, 0.2334], ["N", 0.6667, 0.6667, 0.2334], ["N", 0.8333, 1.0, 0.2334], ["N", 0.6667, 0.1667, 0.2334], ["N", 0.8333, 0.5, 0.2334], ["N", 0.0, 0.8333, 0.2334], ["N", 1.0, 0.3333, 0.2334], ["H", 0.3333, 1.0, 0.255], ["H", 0.1667, 0.1667, 0.255], ["H", 0.3333, 0.5, 0.255], ["H", 0.5, 0.8333, 0.255], ["H", 0.6667, 0.6667, 0.255], ["H", 0.6667, 0.1667, 0.255], ["H", 0.8333, 0.5, 0.255], ["H", 0.0, 0.8333, 0.255], ["H", 1.0, 0.3333, 0.255], ["O", 0.5806, 0.8327, 0.802], ["O", 0.571, 0.5816, 0.715], ["Al", 0.7958, 0.2218, 0.8093], ["P", 0.5938, 0.6866, 0.8886], ["O", 0.5608, 0.3773, 0.7518], ["O", 0.9426, 0.0245, 0.7082], ["Al", 0.887, 0.149, 0.6997], ["O", 0.1145, 0.0289, 0.9095], ["O", 0.2139, 0.5412, 0.6665], ["O", 0.8213, 0.3049, 0.9181], ["O", 0.9887, 0.0421, 0.9554], ["O", 0.0132, 0.2737, 0.6793], ["Al", 0.0175, 0.2585, 0.8615], ["P", 0.5385, 0.2695, 0.7298], ["O", 0.1545, 0.6891, 0.8448], ["O", 0.8349, 0.1412, 0.8722], ["O", 0.4346, 0.2848, 0.87], ["O", 0.8938, 0.9218, 0.8596], ["P", 0.3073, 0.5062, 0.6491], ["O", 0.0766, 0.1556, 0.8429], ["P", 0.4806, 0.8478, 0.9477], ["P", 0.8213, 0.3127, 0.7446], ["O", 0.729, 0.6918, 0.8194], ["O", 0.9631, 0.9527, 0.8083], ["P", 0.016, 0.9971, 0.8382], ["O", 0.9314, 0.7971, 0.9271], ["Al", 0.4863, 0.3513, 0.8361], ["O", 0.9546, 0.9798, 0.6322], ["O", 0.6681, 0.6153, 0.8711], ["O", 0.3006, 0.2743, 0.9136], ["P", 0.3548, 0.8538, 0.6939], ["O", 0.6801, 0.2626, 0.7268], ["Al", 0.8228, 0.8689, 0.9383], ["P", 0.9741, 0.9135, 0.698], ["O", 0.4632, 0.9791, 0.9615], ["O", 0.2718, 0.1016, 0.6319], ["O", 0.8255, 0.718, 0.6287], ["O", 0.8949, 0.656, 0.852], ["O", 0.0566, 0.5511, 0.7962], ["Al", 0.4001, 0.3568, 0.9469], ["O", 0.84, 0.8278, 0.6756], ["O", 0.7277, 0.0767, 0.6774], ["P", 0.4856, 0.0944, 0.817], ["O", 0.4374, 0.4801, 0.8312], ["O", 0.1882, 0.9014, 0.9432], ["O", 0.1905, 0.3717, 0.6311], ["O", 0.7759, 0.8678, 0.77], ["Al", 0.5383, 0.472, 0.6874], ["P", 0.6941, 0.9351, 0.7813], ["O", 0.0021, 0.7473, 0.7981], ["O", 0.0461, 0.2462, 0.9039], ["O", 0.374, 0.9879, 0.6789], ["O", 0.3592, 0.7145, 0.9613], ["O", 0.0435, 0.5088, 0.6308], ["O", 0.1122, 0.8079, 0.8945], ["O", 0.943, 0.6156, 0.6649], ["O", 0.7965, 0.7944, 0.9728], ["O", 0.1808, 0.8143, 0.6355], ["Al", 0.5091, 0.6469, 0.8077], ["O", 0.9586, 0.4657, 0.9597], ["O", 0.672, 0.4541, 0.8356], ["O", 0.6114, 0.2556, 0.6293], ["O", 0.3719, 0.183, 0.9621], ["P", 0.0958, 0.6982, 0.7842], ["O", 0.3733, 0.6636, 0.8291], ["O", 0.9624, 0.8087, 0.719], ["O", 0.808, 0.991, 0.9143], ["O", 0.4757, 0.0424, 0.787], ["P", 0.8022, 0.5007, 0.6764], ["P", 0.8277, 0.3293, 0.9502], ["O", 0.8634, 0.2297, 0.6297], ["O", 0.5007, 0.3036, 0.7009], ["O", 0.0806, 0.7058, 0.7524], ["Al", 0.119, 0.176, 0.9296], ["O", 0.4375, 0.1188, 0.7375], ["O", 0.1602, 0.4393, 0.8554], ["O", 0.51, 0.5051, 0.9646], ["O", 0.6917, 0.8411, 0.6375], ["O", 0.404, 0.9645, 0.836], ["O", 0.6379, 0.1742, 0.8267], ["O", 0.3844, 0.8689, 0.7253], ["O", 0.1028, 0.9669, 0.6793], ["O", 0.6949, 0.3228, 0.9616], ["O", 0.2526, 0.7913, 0.7914], ["O", 0.2028, 0.7426, 0.6884], ["O", 0.8715, 0.2178, 0.7324], ["Al", 0.9103, 0.6317, 0.736], ["O", 0.8392, 0.1999, 0.9606], ["Al", 0.073, 0.781, 0.8586], ["P", 0.835, 0.843, 0.6434], ["O", 0.2149, 0.3114, 0.9583], ["Al", 0.2377, 0.9775, 0.6572], ["Al", 0.8602, 0.7844, 0.7888], ["O", 0.1206, 0.948, 0.8454], ["Al", 0.7818, 0.9641, 0.877], ["O", 0.5098, 0.581, 0.7757], ["Al", 0.6075, 0.5622, 0.7499], ["Al", 0.3186, 0.7887, 0.8255], ["Al", 0.7075, 0.1993, 0.6501], ["Al", 0.3424, 0.5299, 0.8543], ["O", 0.6213, 0.8135, 0.8705], ["O", 0.5817, 0.0106, 0.6319], ["O", 0.6606, 0.7212, 0.9171], ["O", 0.404, 0.466, 0.6635], ["P", 0.4273, 0.2607, 0.9014], ["O", 0.5402, 0.373, 0.9195], ["O", 0.3934, 0.6257, 0.6276], ["O", 0.9182, 0.4645, 0.7397], ["O", 0.793, 0.6457, 0.7607], ["O", 0.4076, 0.1147, 0.9078], ["O", 0.4285, 0.1956, 0.8175], ["P", 0.7455, 0.6077, 0.8439], ["Al", 0.0216, 0.3521, 0.6485], ["Al", 0.3642, 0.0432, 0.942], ["O", 0.7821, 0.2847, 0.7758], ["O", 0.4723, 0.8612, 0.917], ["Al", 0.8666, 0.1735, 0.9106], ["O", 0.7898, 0.0679, 0.7983], ["O", 0.7953, 0.3586, 0.6716], ["Al", 0.1146, 0.6518, 0.657], ["O", 0.9381, 0.328, 0.8317], ["O", 0.7962, 0.5368, 0.7072], ["O", 0.6233, 0.9666, 0.7563], ["O", 0.4577, 0.8158, 0.679], ["O", 0.6221, 0.8784, 0.9606], ["Al", 0.4767, 0.992, 0.7522], ["P", 0.0839, 0.8839, 0.9185], ["Al", 0.0729, 0.5063, 0.8316], ["O", 0.4376, 0.5804, 0.8864], ["O", 0.6752, 0.5013, 0.6628], ["Al", 0.6074, 0.9222, 0.6598]]}, "structure_after_r2scan": {"lattice_angstrom": [[9.567, 5.524, 0.0], [-9.567, 5.524, 0.0], [0.0, 0.0, 47.243]], "sites_fractional": [["Ga", 0.0059, 0.5003, 0.5949], ["Ga", 0.1749, 0.8364, 0.5959], ["Ga", 0.003, 0.0005, 0.5938], ["Ga", 0.1716, 0.3333, 0.5915], ["Ga", 0.3376, 0.662, 0.5935], ["Ga", 0.3343, 0.1614, 0.5979], ["Ga", 0.5022, 0.5003, 0.5876], ["Ga", 0.6675, 0.8374, 0.5938], ["Ga", 0.5147, 0.0092, 0.5961], ["Ga", 0.6661, 0.3272, 0.596], ["Ga", 0.8371, 0.6696, 0.592], ["Ga", 0.8399, 0.1756, 0.5938], ["N", 0.1732, 0.669, 0.5812], ["N", 0.3426, 0.0004, 0.5819], ["N", 0.1689, 0.1649, 0.5809], ["N", 0.336, 0.4983, 0.578], ["N", 0.5012, 0.8325, 0.5813], ["N", 0.4988, 0.3309, 0.5816], ["N", 0.6678, 0.6702, 0.5797], ["N", 0.8352, 0.0024, 0.5811], ["N", 0.6738, 0.1687, 0.5787], ["N", 0.8355, 0.5001, 0.5823], ["N", 0.0075, 0.8356, 0.5805], ["N", 0.0084, 0.3384, 0.5792], ["Ga", 0.1674, 0.6675, 0.5396], ["Ga", 0.3352, 0.9999, 0.5403], ["Ga", 0.1674, 0.1661, 0.5393], ["Ga", 0.3323, 0.4999, 0.5373], ["Ga", 0.5001, 0.8342, 0.5395], ["Ga", 0.4994, 0.3303, 0.5393], ["Ga", 0.6675, 0.6685, 0.5379], ["Ga", 0.8337, 0.0013, 0.5393], ["Ga", 0.6672, 0.1662, 0.5388], ["Ga", 0.8334, 0.4986, 0.5398], ["Ga", 0.0025, 0.8346, 0.5391], ["Ga", 0.0004, 0.3339, 0.5386], ["N", 0.0, 0.5, 0.5254], ["N", 0.1667, 0.8333, 0.5254], ["N", 0.0, 0.0, 0.5254], ["N", 0.1667, 0.3333, 0.5254], ["N", 0.3333, 0.6667, 0.5254], ["N", 0.3333, 0.1667, 0.5254], ["N", 0.5, 0.5, 0.5254], ["N", 0.6667, 0.8333, 0.5254], ["N", 0.5, 0.0, 0.5254], ["N", 0.6667, 0.3333, 0.5254], ["N", 0.8333, 0.6667, 0.5254], ["N", 0.8333, 0.1667, 0.5254], ["Ga", 0.0, 0.5, 0.4839], ["Ga", 0.1667, 0.8333, 0.4839], ["Ga", 0.0, 0.0, 0.4839], ["Ga", 0.1667, 0.3333, 0.4839], ["Ga", 0.3333, 0.6667, 0.4839], ["Ga", 0.3333, 0.1667, 0.4839], ["Ga", 0.5, 0.5, 0.4839], ["Ga", 0.6667, 0.8333, 0.4839], ["Ga", 0.5, 0.0, 0.4839], ["Ga", 0.6667, 0.3333, 0.4839], ["Ga", 0.8333, 0.6667, 0.4839], ["Ga", 0.8333, 0.1667, 0.4839], ["N", 0.1667, 0.6667, 0.4704], ["N", 0.3333, 1.0, 0.4704], ["N", 0.1667, 0.1667, 0.4704], ["N", 0.3333, 0.5, 0.4704], ["N", 0.5, 0.8333, 0.4704], ["N", 0.5, 0.3333, 0.4704], ["N", 0.6667, 0.6667, 0.4704], ["N", 0.8333, 1.0, 0.4704], ["N", 0.6667, 0.1667, 0.4704], ["N", 0.8333, 0.5, 0.4704], ["N", 0.0, 0.8333, 0.4704], ["N", 1.0, 0.3333, 0.4704], ["Ga", 0.1667, 0.6667, 0.429], ["Ga", 0.3333, 1.0, 0.429], ["Ga", 0.1667, 0.1667, 0.429], ["Ga", 0.3333, 0.5, 0.429], ["Ga", 0.5, 0.8333, 0.429], ["Ga", 0.5, 0.3333, 0.429], ["Ga", 0.6667, 0.6667, 0.429], ["Ga", 0.8333, 1.0, 0.429], ["Ga", 0.6667, 0.1667, 0.429], ["Ga", 0.8333, 0.5, 0.429], ["Ga", 0.0, 0.8333, 0.429], ["Ga", 1.0, 0.3333, 0.429], ["N", 0.0, 0.5, 0.4154], ["N", 0.1667, 0.8333, 0.4154], ["N", 0.0, 0.0, 0.4154], ["N", 0.1667, 0.3333, 0.4154], ["N", 0.3333, 0.6667, 0.4154], ["N", 0.3333, 0.1667, 0.4154], ["N", 0.5, 0.5, 0.4154], ["N", 0.6667, 0.8333, 0.4154], ["N", 0.5, 0.0, 0.4154], ["N", 0.6667, 0.3333, 0.4154], ["N", 0.8333, 0.6667, 0.4154], ["N", 0.8333, 0.1667, 0.4154], ["Ga", 0.0, 0.5, 0.374], ["Ga", 0.1667, 0.8333, 0.374], ["Ga", 0.0, 0.0, 0.374], ["Ga", 0.1667, 0.3333, 0.374], ["Ga", 0.3333, 0.6667, 0.374], ["Ga", 0.3333, 0.1667, 0.374], ["Ga", 0.5, 0.5, 0.374], ["Ga", 0.6667, 0.8333, 0.374], ["Ga", 0.5, 0.0, 0.374], ["Ga", 0.6667, 0.3333, 0.374], ["Ga", 0.8333, 0.6667, 0.374], ["Ga", 0.8333, 0.1667, 0.374], ["N", 0.1667, 0.6667, 0.3605], ["N", 0.3333, 1.0, 0.3605], ["N", 0.1667, 0.1667, 0.3605], ["N", 0.3333, 0.5, 0.3605], ["N", 0.5, 0.8333, 0.3605], ["N", 0.5, 0.3333, 0.3605], ["N", 0.6667, 0.6667, 0.3605], ["N", 0.8333, 1.0, 0.3605], ["N", 0.6667, 0.1667, 0.3605], ["N", 0.8333, 0.5, 0.3605], ["N", 0.0, 0.8333, 0.3605], ["N", 1.0, 0.3333, 0.3605], ["H", 0.3333, 1.0, 0.3389], ["H", 0.1667, 0.1667, 0.3389], ["H", 0.3333, 0.5, 0.3389], ["H", 0.5, 0.8333, 0.3389], ["H", 0.6667, 0.6667, 0.3389], ["H", 0.6667, 0.1667, 0.3389], ["H", 0.8333, 0.5, 0.3389], ["H", 0.0, 0.8333, 0.3389], ["H", 1.0, 0.3333, 0.3389], ["Ga", 0.9915, 0.4955, 0.9988], ["Ga", 0.1611, 0.832, 0.0032], ["Ga", 0.9897, 0.9998, 0.9945], ["Ga", 0.1683, 0.3277, 0.9962], ["Ga", 0.3349, 0.6674, 0.0], ["Ga", 0.3303, 0.1657, 0.0013], ["Ga", 0.4954, 0.499, 0.0019], ["Ga", 0.6668, 0.8271, 0.9977], ["Ga", 0.4984, 0.9972, 0.0023], ["Ga", 0.6625, 0.3342, 0.0004], ["Ga", 0.8189, 0.6771, 0.9997], ["Ga", 0.8307, 0.1641, 0.0006], ["N", 0.1609, 0.6634, 0.0115], ["N", 0.3292, 0.9966, 0.0138], ["N", 0.1606, 0.1608, 0.0127], ["N", 0.3237, 0.4969, 0.0132], ["N", 0.4987, 0.8322, 0.0145], ["N", 0.4975, 0.3295, 0.0147], ["N", 0.6535, 0.6614, 0.0169], ["N", 0.8291, 0.9993, 0.0129], ["N", 0.6639, 0.1665, 0.0138], ["N", 0.8296, 0.5075, 0.0119], ["N", 0.9979, 0.8369, 0.0121], ["N", 0.0013, 0.3332, 0.0121], ["Ga", 0.1661, 0.6653, 0.0546], ["Ga", 0.3334, 0.0005, 0.0555], ["Ga", 0.1645, 0.1657, 0.0538], ["Ga", 0.3314, 0.4989, 0.0543], ["Ga", 0.5011, 0.8327, 0.055], ["Ga", 0.5003, 0.3335, 0.0553], ["Ga", 0.6649, 0.6665, 0.0562], ["Ga", 0.8327, 0.9992, 0.0539], ["Ga", 0.6669, 0.1669, 0.0551], ["Ga", 0.8327, 0.5019, 0.054], ["Ga", 0.9987, 0.8349, 0.0543], ["Ga", 0.0016, 0.3332, 0.0539], ["N", 0.0, 0.5, 0.0685], ["N", 0.1667, 0.8333, 0.0685], ["N", 0.0, 0.0, 0.0685], ["N", 0.1667, 0.3333, 0.0685], ["N", 0.3333, 0.6667, 0.0685], ["N", 0.3333, 0.1667, 0.0685], ["N", 0.5, 0.5, 0.0685], ["N", 0.6667, 0.8333, 0.0685], ["N", 0.5, 0.0, 0.0685], ["N", 0.6667, 0.3333, 0.0685], ["N", 0.8333, 0.6667, 0.0685], ["N", 0.8333, 0.1667, 0.0685], ["Ga", 0.0, 0.5, 0.1099], ["Ga", 0.1667, 0.8333, 0.1099], ["Ga", 0.0, 0.0, 0.1099], ["Ga", 0.1667, 0.3333, 0.1099], ["Ga", 0.3333, 0.6667, 0.1099], ["Ga", 0.3333, 0.1667, 0.1099], ["Ga", 0.5, 0.5, 0.1099], ["Ga", 0.6667, 0.8333, 0.1099], ["Ga", 0.5, 0.0, 0.1099], ["Ga", 0.6667, 0.3333, 0.1099], ["Ga", 0.8333, 0.6667, 0.1099], ["Ga", 0.8333, 0.1667, 0.1099], ["N", 0.1667, 0.6667, 0.1235], ["N", 0.3333, 1.0, 0.1235], ["N", 0.1667, 0.1667, 0.1235], ["N", 0.3333, 0.5, 0.1235], ["N", 0.5, 0.8333, 0.1235], ["N", 0.5, 0.3333, 0.1235], ["N", 0.6667, 0.6667, 0.1235], ["N", 0.8333, 1.0, 0.1235], ["N", 0.6667, 0.1667, 0.1235], ["N", 0.8333, 0.5, 0.1235], ["N", 0.0, 0.8333, 0.1235], ["N", 1.0, 0.3333, 0.1235], ["Ga", 0.1667, 0.6667, 0.1649], ["Ga", 0.3333, 1.0, 0.1649], ["Ga", 0.1667, 0.1667, 0.1649], ["Ga", 0.3333, 0.5, 0.1649], ["Ga", 0.5, 0.8333, 0.1649], ["Ga", 0.5, 0.3333, 0.1649], ["Ga", 0.6667, 0.6667, 0.1649], ["Ga", 0.8333, 1.0, 0.1649], ["Ga", 0.6667, 0.1667, 0.1649], ["Ga", 0.8333, 0.5, 0.1649], ["Ga", 0.0, 0.8333, 0.1649], ["Ga", 1.0, 0.3333, 0.1649], ["N", 0.0, 0.5, 0.1785], ["N", 0.1667, 0.8333, 0.1785], ["N", 0.0, 0.0, 0.1785], ["N", 0.1667, 0.3333, 0.1785], ["N", 0.3333, 0.6667, 0.1785], ["N", 0.3333, 0.1667, 0.1785], ["N", 0.5, 0.5, 0.1785], ["N", 0.6667, 0.8333, 0.1785], ["N", 0.5, 0.0, 0.1785], ["N", 0.6667, 0.3333, 0.1785], ["N", 0.8333, 0.6667, 0.1785], ["N", 0.8333, 0.1667, 0.1785], ["Ga", 0.0, 0.5, 0.2199], ["Ga", 0.1667, 0.8333, 0.2199], ["Ga", 0.0, 0.0, 0.2199], ["Ga", 0.1667, 0.3333, 0.2199], ["Ga", 0.3333, 0.6667, 0.2199], ["Ga", 0.3333, 0.1667, 0.2199], ["Ga", 0.5, 0.5, 0.2199], ["Ga", 0.6667, 0.8333, 0.2199], ["Ga", 0.5, 0.0, 0.2199], ["Ga", 0.6667, 0.3333, 0.2199], ["Ga", 0.8333, 0.6667, 0.2199], ["Ga", 0.8333, 0.1667, 0.2199], ["N", 0.1667, 0.6667, 0.2334], ["N", 0.3333, 1.0, 0.2334], ["N", 0.1667, 0.1667, 0.2334], ["N", 0.3333, 0.5, 0.2334], ["N", 0.5, 0.8333, 0.2334], ["N", 0.5, 0.3333, 0.2334], ["N", 0.6667, 0.6667, 0.2334], ["N", 0.8333, 1.0, 0.2334], ["N", 0.6667, 0.1667, 0.2334], ["N", 0.8333, 0.5, 0.2334], ["N", 0.0, 0.8333, 0.2334], ["N", 1.0, 0.3333, 0.2334], ["H", 0.3333, 1.0, 0.255], ["H", 0.1667, 0.1667, 0.255], ["H", 0.3333, 0.5, 0.255], ["H", 0.5, 0.8333, 0.255], ["H", 0.6667, 0.6667, 0.255], ["H", 0.6667, 0.1667, 0.255], ["H", 0.8333, 0.5, 0.255], ["H", 0.0, 0.8333, 0.255], ["H", 1.0, 0.3333, 0.255], ["O", 0.5671, 0.8139, 0.8034], ["O", 0.5586, 0.5646, 0.7168], ["Al", 0.783, 0.2029, 0.8104], ["P", 0.5818, 0.6671, 0.8899], ["O", 0.5526, 0.3614, 0.7536], ["O", 0.9281, 0.0086, 0.7103], ["Al", 0.8791, 0.1371, 0.7011], ["O", 0.1053, 0.0139, 0.9109], ["O", 0.2079, 0.5069, 0.6699], ["O", 0.8133, 0.2932, 0.9183], ["O", 0.9815, 0.0344, 0.9562], ["O", 0.0046, 0.251, 0.6795], ["Al", 0.0052, 0.2391, 0.8621], ["P", 0.5293, 0.2543, 0.7314], ["O", 0.1416, 0.6674, 0.847], ["O", 0.8222, 0.1229, 0.8727], ["O", 0.4185, 0.2667, 0.8704], ["O", 0.8797, 0.9014, 0.8612], ["P", 0.3067, 0.4943, 0.65], ["O", 0.065, 0.1342, 0.8447], ["P", 0.4758, 0.8425, 0.948], ["P", 0.8109, 0.2991, 0.746], ["O", 0.7165, 0.6728, 0.8216], ["O", 0.9514, 0.932, 0.8101], ["P", 0.0031, 0.9758, 0.84], ["O", 0.9217, 0.7833, 0.9292], ["Al", 0.4746, 0.3321, 0.8366], ["O", 0.9545, 0.9688, 0.6325], ["O", 0.6553, 0.5943, 0.873], ["O", 0.2882, 0.2601, 0.9141], ["P", 0.3471, 0.8432, 0.6936], ["O", 0.672, 0.2507, 0.7275], ["Al", 0.8085, 0.8528, 0.9385], ["P", 0.9656, 0.9033, 0.6992], ["O", 0.457, 0.9725, 0.962], ["O", 0.2791, 0.1114, 0.6333], ["O", 0.8128, 0.7068, 0.6289], ["O", 0.8818, 0.6357, 0.8548], ["O", 0.0462, 0.5327, 0.7976], ["Al", 0.3897, 0.3463, 0.9469], ["O", 0.835, 0.8202, 0.6758], ["O", 0.7223, 0.0735, 0.678], ["P", 0.4734, 0.0736, 0.8182], ["O", 0.4272, 0.4624, 0.8327], ["O", 0.1782, 0.8898, 0.9456], ["O", 0.1906, 0.3648, 0.6308], ["O", 0.7635, 0.8486, 0.7718], ["Al", 0.5282, 0.4566, 0.6892], ["P", 0.6806, 0.9153, 0.7827], ["O", 0.9853, 0.7231, 0.8008], ["O", 0.033, 0.2296, 0.9045], ["O", 0.3612, 0.9766, 0.6795], ["O", 0.3549, 0.7091, 0.9616], ["O", 0.052, 0.5159, 0.6329], ["O", 0.1018, 0.7901, 0.8969], ["O", 0.9294, 0.6176, 0.6651], ["O", 0.7871, 0.7857, 0.9733], ["O", 0.1677, 0.8211, 0.6356], ["Al", 0.4978, 0.6287, 0.8093], ["O", 0.9528, 0.457, 0.9596], ["O", 0.6602, 0.4343, 0.8372], ["O", 0.6221, 0.2608, 0.6307], ["O", 0.3638, 0.1743, 0.9626], ["P", 0.0827, 0.6801, 0.7864], ["O", 0.3616, 0.6449, 0.8309], ["O", 0.9562, 0.7966, 0.7195], ["O", 0.7951, 0.9751, 0.9149], ["O", 0.4628, 0.019, 0.7884], ["P", 0.7963, 0.4952, 0.6778], ["P", 0.8215, 0.3209, 0.9501], ["O", 0.8723, 0.2379, 0.6306], ["O", 0.4887, 0.2879, 0.7027], ["O", 0.0703, 0.6944, 0.7547], ["Al", 0.1083, 0.1634, 0.9302], ["O", 0.4302, 0.1036, 0.7394], ["O", 0.1489, 0.4188, 0.8564], ["O", 0.4996, 0.4947, 0.9646], ["O", 0.6908, 0.8409, 0.6376], ["O", 0.3926, 0.9457, 0.8379], ["O", 0.6256, 0.1542, 0.8281], ["O", 0.3729, 0.8551, 0.7251], ["O", 0.0969, 0.9641, 0.681], ["O", 0.69, 0.3168, 0.9617], ["O", 0.2385, 0.7741, 0.7941], ["O", 0.1981, 0.7256, 0.6869], ["O", 0.8639, 0.2071, 0.7334], ["Al", 0.9015, 0.6192, 0.7382], ["O", 0.8316, 0.1916, 0.9611], ["Al", 0.0604, 0.7595, 0.8608], ["P", 0.8301, 0.8352, 0.6437], ["O", 0.2065, 0.3025, 0.9587], ["Al", 0.2326, 0.9835, 0.6581], ["Al", 0.8469, 0.765, 0.7909], ["O", 0.1067, 0.9262, 0.8478], ["Al", 0.7671, 0.9457, 0.8776], ["O", 0.4994, 0.5622, 0.7775], ["Al", 0.5962, 0.5458, 0.7516], ["Al", 0.3064, 0.7695, 0.8277], ["Al", 0.7172, 0.2029, 0.6511], ["Al", 0.3309, 0.5103, 0.8556], ["O", 0.6078, 0.7932, 0.8717], ["O", 0.584, 0.0107, 0.6316], ["O", 0.6486, 0.7039, 0.9184], ["O", 0.4099, 0.4566, 0.6619], ["P", 0.4141, 0.2459, 0.9017], ["O", 0.5276, 0.3598, 0.9195], ["O", 0.385, 0.6222, 0.6296], ["O", 0.9074, 0.4519, 0.7422], ["O", 0.782, 0.6301, 0.7622], ["O", 0.3964, 0.1013, 0.9086], ["O", 0.4163, 0.175, 0.8184], ["P", 0.7335, 0.5875, 0.8458], ["Al", 0.0339, 0.3576, 0.652], ["Al", 0.3546, 0.0331, 0.9429], ["O", 0.768, 0.2655, 0.7769], ["O", 0.4677, 0.8565, 0.9174], ["Al", 0.8535, 0.1576, 0.9108], ["O", 0.7758, 0.0486, 0.7996], ["O", 0.804, 0.3606, 0.673], ["Al", 0.0977, 0.6619, 0.6561], ["O", 0.9257, 0.3094, 0.8327], ["O", 0.7928, 0.5282, 0.7087], ["O", 0.6103, 0.9464, 0.7573], ["O", 0.4548, 0.8123, 0.6787], ["O", 0.6169, 0.8729, 0.9611], ["Al", 0.4648, 0.9728, 0.7534], ["P", 0.0735, 0.8692, 0.9202], ["Al", 0.0623, 0.4861, 0.8328], ["O", 0.4253, 0.5606, 0.8881], ["O", 0.6656, 0.4875, 0.6648], ["Al", 0.6041, 0.9214, 0.6598]]}, "definitions": "The barrier for holes is the channel's valence edge less the insulator's, and that for electrons is the insulator's conduction edge less the channel's. By our own rule, the glass's valence edge passes over one filled level for every 20 anions, which in oxides usually puts it 0.2 to 0.7 eV under the highest, and with nitrogen can put it further. Its conduction edge passes over up to as many empty levels that are spread over fewer than ten atoms.", "run_times": ["r²SCAN and HSE06 on the channel's crystal (4 atoms): 11 s on 16 vCPUs (Intel Xeon).", "melt, quench and vibrations of the glass with PET-MAD, 6 runs (116 atoms): 2,844 to 3,034 s each on 4 vCPUs (AMD EPYC).", "r²SCAN relaxation of the glass in the DFT code, with no result: 338 s on 16 vCPUs (AMD EPYC).", "r²SCAN relaxation of the glass in the DFT code, 5 runs (116 atoms): 113 to 223 s each on 16 vCPUs (AMD EPYC).", "levels of the glass in the DFT code, once with HSE06 and twice with dielectric-dependent PBE0, 5 runs (116 atoms): 289 to 526 s each on 16 vCPUs (AMD EPYC, Intel Xeon).", "melt and quench of the insulator on the channel with PET-MAD, 10 runs (299 atoms): 737 to 2,264 s each on 16 vCPUs (AMD EPYC, Intel Xeon).", "r²SCAN relaxation of the stack in the DFT code, 10 runs (389 atoms): 384 to 886 s each on 16 vCPUs (AMD EPYC, Intel Xeon)."]}